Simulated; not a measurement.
{"formula": "MgO", "crystal": "MgO", "space_group": "Fm-3m", "property": "how much a point defect lowers the lattice thermal conductivity", "of": {"defect": "Ti on Mg's site", "site": "4a (0, 0, 0)", "charge": 1, "unpaired_electrons": 1, "guest's_distance_from_that_site_in_r²SCAN_Å": 0.0, "masses_amu": {"Ti": 47.9, "Mg": 24.3}, "1e20_per_cm3_as_percent_of_the_atoms": 0.092}, "series": ["Defects on Mg's site in MgO, at a charge of +1, as scatterers of heat", "Ti on Mg's site in MgO, at each charge, as a scatterer of heat", "Ti on Mg's site in different crystals, at a charge of +1, as a scatterer of heat"], "method": {"programs": "VASP 6.6.1 for the forces, phono3py 4.13 for three-phonon scattering and the Boltzmann equation, FourPhonon 1.3 for four-phonon scattering, and our own scripts for the sum over the three lowest branches, isotope scattering (by Tamura's formula), relaxations, force constants and T-matrix", "steps": ["The defect's spin and starting structure were taken from a separate search of ours in VASP, among several structures. By that search's energies in r²SCAN, set against HSE06's band edges, this is its stable charge for Fermi levels from 3.4 to 5 eV above the valence-band top, in a gap of 6.54 eV.", "It was relaxed in r²SCAN in supercells of 64 and 216 sites, and from r²SCAN's structure in HSE06 and in PBEsol in 64, each at that method's own lattice constants, in a uniform background charge, with its spin held. Since one k-point can distort a defect in the small supercell, r²SCAN relaxed it there with 4 symmetric ones, and the force that one alone then leaves was taken out of the other two methods' relaxations. Its distances and stretching constants are given for the large supercell in r²SCAN, and for the small one in the other two.", "In each of those, force constants were calculated for the guest and its first neighbours, and for any far-moved or spin-bearing atoms and their neighbours, by moves of ±0.02 Å, with symmetry used for equivalent atoms. In r²SCAN's small supercell that was done for the nearest 19 atoms, out to about the second neighbours, and every method takes the outer ones' part from there. HSE06 and PBEsol take the change from the small supercell to the large one from r²SCAN. Further out, to about 8 Å, the change in the force constants comes from the defect's strain and the pure crystal's third-order constants.", "Each phonon's rate of scattering is the T-matrix's, which holds to all orders for one defect in an endless crystal (after Mingo and others, 2010). It's averaged over the defect's orientations, multiplied by the concentration, and added to the phonon's other rates. A rate that is given for a frequency is a weighted mean over the phonons within about 12% of it, each scaled to it as the fourth power (or within about 20% and as the square, for the pure crystal's). So near a sharp resonance it can be far from the rate at that very frequency. Mass and bonds interfere, so their separate parts don't add up to the whole. A resonance here is a frequency at which one scattering channel's phase shift rises through an odd multiple of π/2, where that channel scatters as strongly as it can. It may be sharp or very broad, and is counted only if the shift goes on by at least 0.1π before it falls back. The shifts are found with the crystal's spectrum smoothed over about 0.2% of its highest frequency, so a resonance that needs a sharper feature of that spectrum, such as a flat band's edge, isn't counted. In 200 tests on coarser grids of frequencies and wavevectors, 96% gave the same result within 3%. In the others the lowest resonance moved by up to 60%, or was found on only one grid.", "The pure crystal was relaxed in each method, at 0 K and with no thermal expansion. HSE06's was relaxed in r²SCAN with the hybrid's change in the forces and stress added, as found in a supercell of 64 atoms.", "Its harmonic force constants come from moving each atom by ±0.02 Å, in r²SCAN in a supercell of 216 atoms. HSE06's and PBEsol's are those, plus the method's own difference from r²SCAN in 64 atoms. Each supercell has one k-point, away from Γ, and a cutoff of 420 eV. The dipoles' long-range part has VASP's Born charges in PBEsol, and the electronic permittivity in r²SCAN from our DFT code. It's multiplied by 1.01 in HSE06 and 0.92 in PBEsol, as fitted to their distant force constants.", "Its third- and fourth-order constants were fitted to the forces in small, randomly shaken supercells, in r²SCAN and in PBEsol. HSE06 has no fit of its own. It takes r²SCAN's, with the third order multiplied by 0.98, the ratio of the two methods' cubic forces in one shaken supercell.", "The conductivity is the lattice's alone, with three-phonon, four-phonon and natural isotope scattering, and is a mean over directions unless one is named. Relaxation times were summed over a mesh of 29,791 wavevectors, except in the three lowest branches, which our own script summed over 6,000 distinct ones that crowd towards Γ. There the three- and four-phonon rates are interpolated, with the three-phonon ones near Γ calculated on meshes two and four times as fine. For longer waves than were calculated, both are taken to fall as the square of the frequency. What the full solution of the Boltzmann equation adds to the relaxation times' result was taken from a mesh of 9,261 wavevectors, and the tunnelling between branches was added."], "known_error": "This method missed our pass mark against measurements at 300 K. For 11 impurities that give few free carriers, r²SCAN's added thermal resistivity is typically off by a factor of 1.6, either way, where the mark was 1.5. The worst three are off by 2.5 to 3, and the conductivity itself typically by 22%. Of 21 pairs of their samples that differ clearly, 15 are in the right order. A twelfth impurity gave no result. No oxide is in that check. It's much worse for dopants that give free carriers. For five in Si, 3C-SiC and GaN, the measured added resistivity is typically four times r²SCAN's, and can be far more, probably because the carriers' own scattering is left out. So these values aren't those of a crystal with that many free carriers. The change in the force constants is cut off beyond the nearest atoms, in every method alike. Against r²SCAN's own forces for a frozen sound wave, on ten dopants, that put the bonds' part of the scattering off by about 10% in the middle of the acoustic band, and by a typical factor of 1.5 (2.7 at worst) at the lowest frequencies tested, either way. Against published calculations of 12 defects, r²SCAN's added resistivity is within 40% for nine. For three shallow dopants it's about two to four times smaller than theirs, which we haven't explained."}, "results": {"r²SCAN": {"mean_conductivity_at_300_K_without_free_carriers_W_per_m_K": {"pure": 50.4, "1e17 per cm³": 50.3, "1e18 per cm³": 50.3, "1e19 per cm³": 49.7, "1e20 per cm³": 44.7, "1e21 per cm³": 28.1}, "defects_per_cm3_that_lower_it_by": {"a tenth": 8.7e+19, "half": "over 1e21"}, "with_1e20_defects_per_cm3": {"fall_at_300_K_percent": 11, "added_thermal_resistivity_at_300_K_m_K_per_kW": 2.5, "conductivity_at_300_K_with_part_of_the_scattering_W_per_m_K": {"the change of mass alone": 45.0, "the change of the bonds alone": 46.8}, "other_conductivities_W_per_m_K": {"at 200 K": {"pure": 81.8, "with_defects": 68.6}, "at 400 K": {"pure": 36.0, "with_defects": 33.1}, "at 600 K": {"pure": 22.3, "with_defects": 21.2}, "with boundaries that limit free paths to 20 nm, at 300 K": {"pure": 19.7, "with_defects": 18.0}, "with boundaries that limit free paths to 100 nm, at 300 K": {"pure": 32.9, "with_defects": 29.1}, "with boundaries that limit free paths to 1000 nm, at 300 K": {"pure": 44.2, "with_defects": 38.9}}, "below_which_half_of_the_heat_is_carried_by_relaxation_times_at_300_K": {"frequency_THz": {"pure": 6.9}, "free_path_nm": {"pure": 33}}, "mean_scattering_rates_of_phonons_at_300_K_per_ns": {"2 THz": {"by_the_defects": 0.13, "by_their_mass_alone": 0.095, "by_their_bonds_alone": 0.073, "in_the_pure_crystal": 55}, "3 THz": {"by_the_defects": 0.55, "by_their_mass_alone": 0.61, "by_their_bonds_alone": 0.32, "in_the_pure_crystal": 140}, "4 THz": {"by_the_defects": 1.7, "by_their_mass_alone": 2.8, "by_their_bonds_alone": 0.88, "in_the_pure_crystal": 300}, "6 THz": {"by_the_defects": 26, "by_their_mass_alone": 52, "by_their_bonds_alone": 3.9, "in_the_pure_crystal": 330}, "8 THz": {"by_the_defects": 57, "by_their_mass_alone": 49, "by_their_bonds_alone": 24, "in_the_pure_crystal": 370}, "12 THz": {"by_the_defects": 110, "by_their_mass_alone": 15, "by_their_bonds_alone": 110, "in_the_pure_crystal": 540}}}, "lowest_resonance": {"frequency_THz": 13}, "the_guest's_neighbours": [{"to": "2 O", "stretching_constant_eV_per_Å2": 4.4}, {"to": "4 O", "distance_Å": 2.09, "stretching_constant_eV_per_Å2": 4.5}], "Mg's_neighbours_in_the_pure_crystal": [{"to": "6 O", "distance_Å": 2.1, "stretching_constant_eV_per_Å2": 1.4}], "principal_stiffnesses_against_moving_that_atom_alone_eV_per_Å2": {"Ti": [20.0, 22.1, 22.1], "Mg in the pure crystal": [12.3, 12.3, 12.3]}}, "HSE06": {"no_result": "The electrons didn't reach self-consistency in HSE06 by any of the solvers that were tried. "}, "PBEsol": {"mean_conductivity_at_300_K_without_free_carriers_W_per_m_K": {"pure": 50.5, "1e17 per cm³": 50.5, "1e18 per cm³": 50.5, "1e19 per cm³": 49.8, "1e20 per cm³": 44.3, "1e21 per cm³": 26.7}, "defects_per_cm3_that_lower_it_by": {"a tenth": 7.7e+19, "half": "over 1e21"}, "with_1e20_defects_per_cm3": {"fall_at_300_K_percent": 12, "added_thermal_resistivity_at_300_K_m_K_per_kW": 2.8, "conductivity_at_300_K_with_part_of_the_scattering_W_per_m_K": {"the change of mass alone": 45.1, "the change of the bonds alone": 46.5}, "other_conductivities_W_per_m_K": {"at 200 K": {"pure": 81.1, "with_defects": 66.7}, "at 400 K": {"pure": 36.2, "with_defects": 32.9}, "at 600 K": {"pure": 22.3, "with_defects": 21.1}, "with boundaries that limit free paths to 20 nm, at 300 K": {"pure": 20.0, "with_defects": 18.2}, "with boundaries that limit free paths to 100 nm, at 300 K": {"pure": 33.5, "with_defects": 29.3}, "with boundaries that limit free paths to 1000 nm, at 300 K": {"pure": 44.8, "with_defects": 38.8}}, "below_which_half_of_the_heat_is_carried_by_relaxation_times_at_300_K": {"frequency_THz": {"pure": 6.9}, "free_path_nm": {"pure": 30}}, "mean_scattering_rates_of_phonons_at_300_K_per_ns": {"2 THz": {"by_the_defects": 0.15, "by_their_mass_alone": 0.11, "by_their_bonds_alone": 0.082, "in_the_pure_crystal": 55}, "3 THz": {"by_the_defects": 0.67, "by_their_mass_alone": 0.68, "by_their_bonds_alone": 0.37, "in_the_pure_crystal": 150}, "4 THz": {"by_the_defects": 2.3, "by_their_mass_alone": 3.2, "by_their_bonds_alone": 1.0, "in_the_pure_crystal": 290}, "6 THz": {"by_the_defects": 38, "by_their_mass_alone": 61, "by_their_bonds_alone": 5.0, "in_the_pure_crystal": 310}, "8 THz": {"by_the_defects": 57, "by_their_mass_alone": 40, "by_their_bonds_alone": 29, "in_the_pure_crystal": 350}, "12 THz": {"by_the_defects": 110, "by_their_mass_alone": 15, "by_their_bonds_alone": 110, "in_the_pure_crystal": 550}}}, "lowest_resonance": {"frequency_THz": 11}, "the_guest's_neighbours": [{"to": "2 O"}, {"to": "4 O", "distance_Å": 2.09}], "Mg's_neighbours_in_the_pure_crystal": [{"to": "6 O", "distance_Å": 2.1, "stretching_constant_eV_per_Å2": 1.3}], "principal_stiffnesses_against_moving_that_atom_alone_eV_per_Å2": {"Ti": [18.7, 20.0, 20.0], "Mg in the pure crystal": [11.8, 11.8, 11.8]}}}, "structure": {"host": {"cell_in_Å": {"r²SCAN": {"a": 4.193}, "HSE06": {"a": 4.197}, "PBEsol": {"a": 4.208}}, "sites_in_r²SCAN": [["Mg", "4a", 0.0, 0.0, 0.0], ["O", "4b", 0.5, 0.5, 0.5]], "starting_structure": "a measured one from the Crystallography Open Database"}, "the_guest's_place_in_r²SCAN_as_fractions_of_the_cell": [0.0, 0.0, 0.0], "nearby_atoms_in_r²SCAN_in_Å_from_the_guest_with_x_along_a_and_y_in_the_plane_of_a_and_b": [["Ti", 0.0, 0.0, 0.0], ["O", 0.0, 0.0, 2.02], ["O", 0.0, 0.0, -2.02], ["O", 0.0, 2.09, 0.0], ["O", -2.09, 0.0, 0.0], ["O", 2.09, 0.0, 0.0], ["O", 0.0, -2.09, 0.0], ["Mg", 2.12, 2.12, 0.0], ["Mg", -2.12, -2.12, 0.0], ["Mg", 2.12, -2.12, 0.0], ["Mg", -2.12, 2.12, 0.0], ["Mg", -2.14, 0.0, -2.12], ["Mg", 0.0, 2.14, -2.12], ["Mg", 2.14, 0.0, 2.12], ["Mg", 0.0, -2.14, 2.12], ["Mg", 0.0, -2.14, -2.12], ["Mg", 2.14, 0.0, -2.12], ["Mg", -2.14, 0.0, 2.12], ["Mg", 0.0, 2.14, 2.12]]}, "notes": {"on all the methods": ["These values are for this defect alone, spread at random, with no clusters or precipitates. The higher concentrations may be far more than the crystal can dissolve.", "A charged defect comes with free carriers or with other defects that balance its charge, and their own scattering is left out, as is any heat that carriers conduct. For a shallow dopant, the free carriers can scatter more than the dopant does.", "The charge's pull on the ions is included only within the supercell. In 16 tests in r²SCAN, carrying it on to 11 Å by Coulomb's law typically raised the added resistivity by about 10% (from −4 to +21%), so it's probably a little low here, unless other charges screen that pull. The rates at the lowest frequencies typically rose by half, and at most nearly threefold, while some others fell. In 56 more tests it moved the lowest resonance by over 10% in about a tenth, and at most by a factor of two.", "Scattering by the defect's spin, or by its hopping between equivalent distortions, is left out.", "Spin–orbit coupling is left out.", "In r²SCAN, the added resistivity at 1e20 per cm³ changes by 0.74% without the finest mesh of wavevectors, by relaxation times, and by 5.1% if the second neighbours' own force constants come from the strain alone.", "The pure crystal's own force constants and scattering rates were calculated once beforehand, in 138 core-hours, which the runs below leave out.", "VASP prints its BRMIX warning once in a charged cell's first, rough run, since that starts from neutral atoms' density. That one is harmless."], "on PBEsol": ["Its highest filled level lies only 0.18 eV below the lowest empty one of that spin. The force constants are sensitive to that gap, and phonons may also scatter by exciting the electrons, which is left out."]}, "run_times": ["r²SCAN relaxation in VASP, 3 runs (64 to 216 atoms): 482 to 2,252 s each on 32 vCPUs (AMD EPYC, Intel Xeon).", "r²SCAN relaxation in VASP (64 atoms): 97 s on 16 vCPUs (AMD EPYC).", "r²SCAN force constants in VASP (64 atoms): 2,291 s on 16 vCPUs (AMD EPYC).", "the change in the force constants, and the supercell's stability, 3 runs: 2 to 3 s each on 4 vCPUs (AMD EPYC).", "r²SCAN force constants in VASP, 3 runs (216 atoms): 2,139 to 3,592 s each on 32 vCPUs (AMD EPYC, Intel Xeon).", "the T-matrix, and the Boltzmann equation in phono3py, 2 runs: 263 to 580 s each on 16 vCPUs (AMD EPYC, Intel Xeon).", "the scattering's phase shifts, for any resonances, 2 runs: 64 to 72 s each on 16 vCPUs (AMD EPYC).", "HSE06 relaxation in VASP (64 atoms): 561 s on 16 vCPUs (AMD EPYC).", "HSE06 single point, with the orbitals' phases, in VASP (64 atoms): 238 s on 16 vCPUs (AMD EPYC).", "force constants in VASP, with no result: 19,461 s on 16 vCPUs (Intel Xeon).", "PBEsol relaxation in VASP (64 atoms): 148 s on 16 vCPUs (Intel Xeon).", "PBEsol force constants in VASP (64 atoms): 857 s on 16 vCPUs (AMD EPYC)."]}